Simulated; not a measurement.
{"formula": "Co6OF11", "space_group": "P1", "property": "electric field gradients and quadrupole couplings", "method": {"name": "r²SCAN+U (U = 2.3 eV on Co)", "program": "dft", "known_error": "In our tests on 74 crystals, none a known magnet or with a U, 83 quadrupole couplings lay typically 10% from the measured ones, but small ones can be far off, and in four salts with nearly degenerate d orbitals Fe's Mössbauer splittings were mostly 1.6 to 3 times too large."}, "notes": ["The gradients are for atoms at rest. Vzz is the tensor's principal value of largest size. A coupling is the size of eQVzz/h, for the isotope's tabulated quadrupole moment Q (Stone, IAEA, INDC(NDS)-0833, 2021). A site's number counts its element's sites in the structure's order.", "The gradients are those of the magnetic state, whose order, uneven filling of the orbitals or slight distortion can give a site a gradient or an asymmetry that the structure's symmetry forbids. Where it makes a site's atoms differ, the largest is given. An NQR line leaves out the hyperfine field of that order, which would split it.", "The remaining notes are on the crystal's structure and ground state.", "In our tests on five chlorides and bromides, the gap in r²SCAN with a U was up to 1.5 eV too narrow. We have tested no fluoride, whose gap may be several eV too narrow.", "r²SCAN+U can choose the wrong magnetic order, or give one to a crystal that really has none."], "caution": "The crystal's structure or ground state is in some doubt; see the notes after the results.", "structure": {"cell": {"a": 4.659, "b": 5.642, "c": 7.865, "alpha": 87.69, "beta": 89.33, "gamma": 89.05}, "sites": [["Co", "1a", 0, 0, 0], ["Co", "1a", 0.0009, 0.3345, 0.6677], ["Co", "1a", 0.029, 0.6471, 0.3236], ["Co", "1a", 0.4855, 0.503, 0.0097], ["Co", "1a", 0.4949, 0.1737, 0.3315], ["Co", "1a", 0.5107, 0.8301, 0.6622], ["O", "1a", 0.2929, 0.4661, 0.2368], ["F", "1a", 0.1916, 0.6385, 0.5639], ["F", "1a", 0.196, 0.9586, 0.2349], ["F", "1a", 0.1977, 0.2958, 0.8977], ["F", "1a", 0.3056, 0.8001, 0.8964], ["F", "1a", 0.3124, 0.1317, 0.5656], ["F", "1a", 0.6932, 0.5335, 0.7737], ["F", "1a", 0.6953, 0.201, 0.1007], ["F", "1a", 0.7159, 0.8629, 0.4258], ["F", "1a", 0.8032, 0.702, 0.1055], ["F", "1a", 0.8006, 0.3778, 0.4361], ["F", "1a", 0.8082, 0.0337, 0.7655]], "relaxed_in": "r²SCAN+U (U = 2.3 eV on Co)", "starting_structure": "a calculated one from the Alexandria database"}, "values": {"sites": {"Co1": {"Vzz_1e21_V_per_m2": -9.76, "asymmetry": 0.17, "Vzz_axis": "at 89° to its shortest bond (to F)", "isotope": "59Co", "quadrupole_coupling_size_MHz": 99.1, "highest_NQR_line_MHz": 21.2}, "Co2": {"Vzz_1e21_V_per_m2": -9.85, "asymmetry": 0.04, "Vzz_axis": "at 90° to its shortest bond (to F)", "isotope": "59Co", "quadrupole_coupling_size_MHz": 100, "highest_NQR_line_MHz": 21.4}, "Co3": {"Vzz_1e21_V_per_m2": 7.18, "asymmetry": 0.21, "Vzz_axis": "towards a neighbouring O", "isotope": "59Co", "quadrupole_coupling_size_MHz": 72.9, "highest_NQR_line_MHz": 15.6}, "Co4": {"Vzz_1e21_V_per_m2": -10.1, "asymmetry": 0.36, "Vzz_axis": "at 44° to its shortest bond (to O)", "isotope": "59Co", "quadrupole_coupling_size_MHz": 102, "highest_NQR_line_MHz": 21.7}, "Co5": {"Vzz_1e21_V_per_m2": -9.6, "asymmetry": 0.68, "Vzz_axis": "at 44° to its shortest bond (to O)", "isotope": "59Co", "quadrupole_coupling_size_MHz": 97.4, "highest_NQR_line_MHz": 19.9}, "Co6": {"Vzz_1e21_V_per_m2": -9.74, "asymmetry": 0.09, "Vzz_axis": "at 90° to its shortest bond (to F)", "isotope": "59Co", "quadrupole_coupling_size_MHz": 98.9, "highest_NQR_line_MHz": 21.2}, "O": {"Vzz_1e21_V_per_m2": -3.41, "asymmetry": 0.3, "isotope": "17O", "quadrupole_coupling_size_MHz": 2.11, "highest_NQR_line_MHz": 0.622}, "F1": {"Vzz_1e21_V_per_m2": -7.48, "asymmetry": 0.5}, "F2": {"Vzz_1e21_V_per_m2": -7.68, "asymmetry": 0.51}, "F3": {"Vzz_1e21_V_per_m2": -7.24, "asymmetry": 0.51}, "F4": {"Vzz_1e21_V_per_m2": -7.01, "asymmetry": 0.41}, "F5": {"Vzz_1e21_V_per_m2": -7.31, "asymmetry": 0.54}, "F6": {"Vzz_1e21_V_per_m2": -6.96, "asymmetry": 0.41}, "F7": {"Vzz_1e21_V_per_m2": -6.88, "asymmetry": 0.68}, "F8": {"Vzz_1e21_V_per_m2": -7.78, "asymmetry": 0.65}, "F9": {"Vzz_1e21_V_per_m2": -7.66, "asymmetry": 0.44}, "F10": {"Vzz_1e21_V_per_m2": -7.55, "asymmetry": 0.42}, "F11": {"Vzz_1e21_V_per_m2": -7.19, "asymmetry": 0.57}}}, "ground_state": {"method": "r²SCAN+U", "program": "dft", "energy_above_hull_meV_per_atom": 24, "magnetic_order": "ferrimagnetic", "kind_of_order_is_decided_in_this_method": false}, "notes_on_the_results": {"notes": ["By Löwdin's projections, Co1's d orbitals hold 7.18 electrons, and dxy + dx²−y² − (dxz + dyz)/2 − dz² is −0.35, with z along the axis of Vzz; Co2's d orbitals hold 7.18 electrons, and dxy + dx²−y² − (dxz + dyz)/2 − dz² is −0.34, with z along the axis of Vzz; Co4's d orbitals hold 7.18 electrons, and dxy + dx²−y² − (dxz + dyz)/2 − dz² is −0.31, with z along the axis of Vzz. These counts move charge from anions to cations, so they compare only between sites with like neighbours, and to about 0.03 electron. A positive imbalance makes Vzz more positive, but uneven p orbitals, which aren't counted, often outweigh it.", "The remaining notes are on the crystal's structure and ground state.", "The electrons with a U may settle in several states, and this is the lowest that a search found in this cell."]}, "run_times": {"this_property": ["r²SCAN+U single point with electric field gradients (18 atoms, 180 k-points, spin-polarised): 2.0 min on 16 vCPUs (AMD EPYC).", "r²SCAN+U single point (18 atoms, 180 k-points, spin-polarised): 2.2 min on 16 vCPUs (AMD EPYC).", "Together these used 66 vCPU-minutes."]}}